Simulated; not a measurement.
{"formula": "Li3FeV(PO4)2F2", "space_group": "P-1", "property": "effective masses", "method": {"name": "r²SCAN+U without spin–orbit coupling or phonons, as the bare bands' conductivity masses, averaged over each edge's carriers at 300 K", "program": "The DFT code and BoltzTraP2 26.3.1"}, "notes": ["A carrier's mass is the harmonic mean over directions.", "The distance to the next band is the least at one k-point, among the states within 0.1 eV of the edge.", "The moments are held in their order, which a real crystal may have lost at 300 K. Another order, even of nearly the same energy, can halve or double a heavy mass.", "Values are capped at 50 mₑ. A heavier mass is only rough, and the interpolation's noise can make it far too light.", "These masses can depend strongly on the U, and with the same U two codes differed by a quarter in one of our tests. Real carriers in such a crystal may hop as small polarons, which are left out.", "The remaining notes are on the crystal's structure and ground state.", "In our tests on oxides, the gap in r²SCAN with a U missed measured ones by 0.5 eV on average, and was about as often too wide as too narrow.", "r²SCAN+U can choose the wrong magnetic order, or give one to a crystal that really has none."], "caution": "Some of these results are doubtful; see the notes after them.", "values": {"electron_mass_mₑ": 5.9, "electron_masses_by_direction_mₑ": {"along a": 2.0, "at 19° from the normal to the ac plane": "over 50", "at 14° from [01−1]": "over 50"}, "electron_density_of_states_mass_mₑ": 10, "effective_density_of_conduction_states_at_300_K_per_cm3": 8e+20, "distance_to_the_next_conduction_band_of_its_spin_eV": 1.27, "hole_mass_mₑ": "over 50", "hole_masses_by_direction_mₑ": {"at 19° from [10−1]": 46, "along [101]": "over 50", "normal to the ac plane": "over 50"}, "hole_density_of_states_mass_mₑ": 18, "effective_density_of_valence_states_at_300_K_per_cm3": 1.9e+21, "distance_to_the_next_valence_band_of_its_spin_eV": 0.64}, "structure": {"cell": {"a": 5.155, "b": 5.331, "c": 7.291, "alpha": 107.17, "beta": 107.48, "gamma": 97.31}, "sites": [["Li", "1a", 0, 0, 0], ["Li", "2i", 0.2492, 0.4097, 0.3498], ["Fe", "1d", 0.5, 0, 0], ["V", "1f", 0.5, 0, 0.5], ["P", "2i", 0.1633, 0.3633, 0.7415], ["O", "2i", 0.1372, 0.7576, 0.4234], ["O", "2i", 0.1663, 0.6622, 0.8382], ["O", "2i", 0.2237, 0.2215, 0.8963], ["O", "2i", 0.3721, 0.3359, 0.6228], ["F", "2i", 0.3456, 0.0842, 0.2431]], "relaxed_in": "r²SCAN+U (U = 2.5 eV on Fe and 1 eV on V)", "starting_structure": "a calculated one from the Materials Project"}, "ground_state": {"method": "r²SCAN+U", "program": "dft", "energy_above_hull_meV_per_atom": 29, "magnetic_order": "antiferromagnetic"}, "notes_on_the_results": {"notes": ["Electrons: 1.98 mₑ along a, 620 at 19° from the normal to the ac plane and 10000 at 14° from [01−1], with a harmonic mean of 5.93. Their density-of-states mass, with all bands and valleys, is 10.1 mₑ. At the edge's own wavevector, the next band of its spin lies 1.31 eV higher. Among the states within 0.1 eV of the edge, that vertical distance falls to about 1.27 eV.", "Holes: 46.3 mₑ at 19° from [10−1], 75 along [101] and 1300 normal to the ac plane, with a harmonic mean of 84. Their density-of-states mass, with all bands and valleys, is 18.0 mₑ. At the edge's own wavevector, the next band of its spin lies 0.68 eV lower. Among the states within 0.1 eV of the edge, that vertical distance falls to about 0.64 eV.", "The gap of these bands, 1.00 eV, is well under HSE06's, 1.97, but HSE06 can overstate the gaps of such compounds, so either may be the nearer.", "The magnetic cell is twice as large as the crystal's primitive cell. That folds the bands, so the next band can be the same one, brought from another wavevector.", "The remaining notes are on the crystal's structure and ground state.", "The crystal's relaxation began in space group P1 with 17 atoms in the primitive cell, and ended within 0.03 Å of the higher symmetry of space group P-1."], "on_the_method": {"known_error": "We have no test on magnets or on bands as narrow as its electrons' and holes', whose masses depend strongly on the functional and the U, and whose real carriers often hop as small polarons."}}, "run_times": {"this_property": ["r²SCAN+U single point with band energies, 4 runs (34 atoms, 135 k-points, spin-polarised): from 3.0 min (bands at 86 k-points) to 5.7 min (bands at 320 k-points) on 16 vCPUs (Intel Xeon), summing to 17 min.", "BoltzTraP2, band interpolation and Boltzmann transport (34 atoms, 4 bands, 277 irreducible k-points): 5 s on 4 vCPUs (AMD EPYC).", "Together these used 4.6 vCPU-hours."]}}